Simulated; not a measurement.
{"formula": "PbVO3Cl", "space_group": "Pnma", "property": "relaxed structure and ground state", "method": {"name": "vdW-DF-cx", "program": "VASP 6.6.1", "in_general": "The crystal is relaxed with density functional theory in VASP, a plane-wave PAW code, using vdW-DF-cx, a nonlocal van der Waals functional, with spin. DFT starts from a learned potential's guess (PET-MAD or PET-OMat) where that lies near the starting structure, and from the starting structure too where the guess goes far. A few collinear magnetic orders are tried wherever a moment survives, and the relaxation keeps the starting symmetry unless such an order lowers it. All this is at 0 K, for perfectly ordered crystals, without zero-point energy, spin–orbit coupling or a Hubbard U. VASP gives the energies, forces and stresses, and our own optimiser moves the atoms and the cell, with the stress corrected for the finite cutoff.", "caveats": ["Spin–orbit coupling, which is left out, may narrow this gap. In our tests on 186 insulators with lead, pooled over methods from PBE and r²SCAN to hybrids and G₀W₀, it took 0.3 eV off the gap in the median, and up to 1.4."]}, "structure": {"cell": {"a": 10.016, "b": 5.255, "c": 7.113}, "sites": [["Pb", "4c", 0.1745, 0.25, 0.1028], ["V", "4c", 0.0279, 0.25, 0.5685], ["O", "4c", 0.1401, 0.25, 0.7325], ["O", "8d", 0.0902, 0.006, 0.3878], ["Cl", "4c", 0.3946, 0.25, 0.445]], "relaxed_in": "vdW-DF-cx", "starting_structure": "a measured one from the Crystallography Open Database", "before_relaxation": {"space_group": "Pnma", "cell": {"a": 10.022, "b": 5.287, "c": 7.171}, "sites": [["Pb", "4c", 0.1701, 0.25, 0.1154], ["V", "4c", 0.0274, 0.25, 0.5681], ["O", "4c", 0.1401, 0.25, 0.7284], ["O", "8d", 0.0892, 0.0084, 0.3867], ["Cl", "4c", 0.3951, 0.25, 0.447]]}}, "values": {"volume_Å3_per_atom": 15.6, "density_g_per_cm3": 6.06, "formation_energy_eV_per_atom": -1.987, "band_gap_eV": 2.01, "least_direct_gap_eV": 2.12, "magnetic_order": "none"}, "measured": ["Measured at 153 K: a = 10.022 Å, b = 5.287 Å and c = 7.171 Å (Sahin and Emirdag-Eanes, Zeitschrift für Kristallographie - New Crystal Structures 222, 159, 2007; COD 8102966). The relaxed volume is 1.5% smaller. In the measured cell, the relaxed fractional coordinates put every atom within 0.11 Å of its measured place."], "notes_on_the_results": {"notes": ["Relaxed PbVO₃Cl: space group Pnma, 24 atoms in the primitive cell, 15.60 Å³ per atom, 6.06 g/cm³", "Neighbours: Pb has 3 O (2 at 2.54 and 1 at 2.66 Å) and 4 Cl (1 at 2.82, 2 at 2.94 and 1 at 3.28 Å) [4 more O at 3.11 to 3.35 Å]. V has 5 O (1 at 1.62, 2 at 1.82 and 2 at 1.92 Å) [VO₅ square pyramid]. O1 has 1 V at 1.62 Å and 1 Pb at 2.66 Å (V–O–Pb 144°). O2 has 2 V at 1.82 and 1.92 Å (100° apart) and 1 Pb at 2.54 Å. Cl has 4 Pb (1 at 2.82, 2 at 2.94 and 1 at 3.28 Å). The shortest V–V distance is 2.86 Å and Pb–V 3.62 Å.", "The strongest bonds, judged by their lengths, form layers, and the shortest contact between those is Pb–O at 3.11 Å.", "DFT ends in this structure both from the starting structure and from a learned potential's guess.", "Formation energy: −1.987 eV per atom, from fcc Pb (space group Fm-3m), bcc V (space group Im-3m), O₂ molecules and Cl₂ molecules.", "Magnetism: no moments survive from a start with parallel spins.", "Band gap (vdW-DF-cx): 2.01 eV, indirect, from the zone-boundary point k = (0, 0.5, 0.5) to the zone-boundary point k = (0.5, 0, 0.5). The least direct gap is 2.12 eV, at a point near k = (0.13, 0, 0). Spin–orbit coupling, which is left out, may narrow this gap. In our tests on 186 insulators with lead, pooled over methods from PBE and r²SCAN to hybrids and G₀W₀, it took 0.3 eV off the gap in the median, and up to 1.4. Here k is in the reciprocal axes of the conventional cell."]}, "run_times": {"this_calculation": ["The learned potential PET-OMat, first guess at the structure, which DFT may not use (24 atoms): 11 s on 4 vCPUs (AMD EPYC).", "VASP, vdW-DF-cx single point, 2 runs (24 atoms, spin-polarised, light settings): 1.8 min (12 k-points) and 3.1 min (18 k-points) on 32 vCPUs (AMD EPYC).", "The learned potential PET-OMat, finite-difference Hessian to precondition DFT's relaxation, 3 runs (24 atoms): 11 s each on 4 vCPUs (AMD EPYC), summing to 33 s.", "VASP, vdW-DF-cx relaxation, 3 runs (24 atoms): from 6.4 min (48 k-points, 3 steps) to 9.4 min (12 k-points, 8 steps) on 32 vCPUs (AMD EPYC), summing to 23 min.", "VASP, vdW-DF-cx single point with band energies (24 atoms, 36 k-points, bands at 141 k-points): 14 min on 32 vCPUs (AMD EPYC).", "Together these used 22 vCPU-hours."]}}